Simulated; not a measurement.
{"formula": "AgFeF4", "space_group": "Pmna", "property": "electric field gradients and quadrupole couplings", "method": {"name": "r²SCAN+U (U = 2.5 eV on Fe)", "program": "dft", "known_error": "In our tests on 74 crystals, none a known magnet or with a U, 83 quadrupole couplings lay typically 10% from the measured ones, but small ones can be far off, and in four salts with nearly degenerate d orbitals Fe's Mössbauer splittings were mostly 1.6 to 3 times too large."}, "notes": ["The gradients are for atoms at rest. Vzz is the tensor's principal value of largest size. A site's number counts its element's sites in the structure's order.", "The gradients are those of the magnetic state, whose order, uneven filling of the orbitals or slight distortion can give a site a gradient or an asymmetry that the structure's symmetry forbids. Where it makes a site's atoms differ, the largest is given.", "The remaining notes are on the crystal's structure and ground state.", "In our tests on five chlorides and bromides, the gap in r²SCAN with a U was up to 1.5 eV too narrow. We have tested no fluoride, whose gap may be several eV too narrow.", "r²SCAN+U can choose the wrong magnetic order, or give one to a crystal that really has none."], "values": {"sites": {"Ag": {"Vzz_1e21_V_per_m2": -12.0, "asymmetry": 0.08, "Vzz_axis": "towards a neighbouring F"}, "Fe": {"Vzz_1e21_V_per_m2": -6.38, "asymmetry": 0.26}, "F1": {"Vzz_1e21_V_per_m2": 9.45, "asymmetry": 0.2}, "F2": {"Vzz_1e21_V_per_m2": 9.54, "asymmetry": 0.08}}}, "structure": {"cell": {"a": 5.394, "b": 5.821, "c": 5.167}, "sites": [["Ag", "2a", 0, 0, 0], ["Fe", "2c", 0.5, 0.5, 0], ["F", "4g", 0.25, 0.3941, 0.25], ["F", "4h", 0, 0.2029, 0.6435]], "relaxed_in": "r²SCAN+U (U = 2.5 eV on Fe)", "starting_structure": "a calculated one from the Open Quantum Materials Database"}, "ground_state": {"method": "r²SCAN+U", "program": "dft", "energy_above_hull_meV_per_atom": 28, "magnetic_order": "antiferromagnetic"}, "notes_on_the_results": {"notes": ["Among the atoms of Ag, Vzz lies along 2 different directions.", "By Löwdin's projections, Ag's d orbitals hold 9.92 electrons, and dxy + dx²−y² − (dxz + dyz)/2 − dz² is +0.07, with z along the axis of Vzz. These counts move charge from anions to cations, so they compare only between sites with like neighbours, and to about 0.03 electron. A positive imbalance makes Vzz more positive, but uneven p orbitals, which aren't counted, often outweigh it."]}, "run_times": {"this_property": ["r²SCAN+U single point with electric field gradients (12 atoms, 240 k-points, spin-polarised): 21 s on 16 vCPUs (AMD EPYC).", "r²SCAN+U single point (12 atoms, 240 k-points, spin-polarised): 28 s on 16 vCPUs (AMD EPYC).", "Together these used 13 vCPU-minutes."]}}